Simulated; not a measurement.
{"formula": "V6GaP", "space_group": "Pm-3", "property": "electric field gradients and quadrupole couplings", "method": {"name": "r²SCAN", "program": "dft", "known_error": "In our tests on 74 crystals, none a known magnet or with a U, 83 quadrupole couplings lay typically 10% from the measured ones, but small ones can be far off, and in four salts with nearly degenerate d orbitals Fe's Mössbauer splittings were mostly 1.6 to 3 times too large."}, "notes": ["The gradients are for atoms at rest. Vzz is the tensor's principal value of largest size. A coupling is the size of eQVzz/h, for the isotope's tabulated quadrupole moment Q (Stone, IAEA, INDC(NDS)-0833, 2021).", "The gradients are those of the magnetic state, whose order, uneven filling of the orbitals or slight distortion can give a site a gradient or an asymmetry that the structure's symmetry forbids. Where it makes a site's atoms differ, the largest is given. An NQR line leaves out the hyperfine field of that order, which would split it."], "caution": "Some of these results are doubtful; see the notes after them.", "values": {"sites": {"V": {"Vzz_1e21_V_per_m2": -2.21, "asymmetry": 0.92, "Vzz_axis": "along ⟨100⟩", "isotope": "51V", "quadrupole_coupling_size_MHz": 2.78, "highest_NQR_line_MHz": 0.541}, "Ga": {"Vzz_1e21_V_per_m2": 0.0}, "P": {"Vzz_1e21_V_per_m2": 0.0}}}, "structure": {"cell": {"a": 4.679}, "sites": [["V", "6f", 0.2587, 0, 0.5], ["Ga", "1a", 0, 0, 0], ["P", "1b", 0.5, 0.5, 0.5]], "relaxed_in": "r²SCAN", "starting_structure": "a calculated one, made by putting other elements into a structure from the Materials Project or the Crystallography Open Database and relaxing it with the learned potential PET-OMat"}, "ground_state": {"method": "r²SCAN", "program": "dft", "energy_above_hull_meV_per_atom": 44, "magnetic_order": "ferromagnetic", "kind_of_order_is_decided_in_this_method": false}, "notes_on_the_results": {"notes": ["By Löwdin's projections, V's d orbitals hold 4.06 electrons, and dxy + dx²−y² − (dxz + dyz)/2 − dz² is +0.04, with z along the axis of Vzz. These counts move charge from anions to cations, so they compare only between sites with like neighbours, and to about 0.03 electron. A positive imbalance makes Vzz more positive, but uneven p orbitals, which aren't counted, often outweigh it.", "Where the asymmetry is near 1, Vzz's sign and axis say little.", "The remaining notes are on the crystal's structure and ground state.", "The magnetic order is undecided, since the lowest states are too close to rank with confidence. DFT often gives a metal weak moments that the real one lacks, so this one's may not be real."]}, "run_times": {"this_property": ["r²SCAN single point with electric field gradients, 2 runs (8 atoms, spin-polarised): 25 s (2,000 k-points) and 48 s (4,000 k-points) on 16 vCPUs.", "r²SCAN single point (8 atoms, 864 k-points, spin-polarised): 40 s on 4 vCPUs (AMD EPYC).", "Together these used 22 vCPU-minutes."]}}